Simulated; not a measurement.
{"formula": "Sr2GeSe2S2", "space_group": "Ama2", "property": "lattice thermal conductivity", "of": {"temperature_K": 300}, "method": {"name": "the phonons' Boltzmann equation with three-phonon, four-phonon and isotope scattering, and wave-like tunnelling between branches, on forces from r²SCAN+rVV10", "program": "The DFT code, phono3py 4.13 and FourPhonon 1.3, with our own scripts for the force constants", "known_error": "In our test of r²SCAN near 300 K on 44 crystals that are bonded in three dimensions, it lay typically 13% above single crystals' measured values and 50% above polycrystals', and one in ten was off by a factor of 2."}, "notes": ["Se and S are ordered here on sites with like surroundings, over which a real sample may mix them at random. The conductivity is the ordered model's. Scattering by disorder is left out, so the disordered alloy's may be several times lower, above all where it mixes unlike masses.", "The conductivity is a mean over directions, for the perfect lattice as it is at 0 K, whether or not that survives to this temperature.", "The force constants were fitted to the forces in 100 randomly displaced supercells, with Born charges found by perturbation theory with r²SCAN.", "The strongest bonds set the cubic forces' share, which says little of a loosely held atom.", "The carriers' medians are weighted by the heat that each mode carries, and that of the free path needn't be the product of the other two. These medians follow whichever modes still carry the heat, so more scattering can raise them.", "Branches are counted from the lowest at each wavevector.", "The phonons' mesh has 630 wavevectors, and a listed mode's share of the heat is that of all its equivalent wavevectors together. The modes nearest Γ also stand for the longer waves that the mesh misses, so their shares, and those of the lowest frequencies, depend on the mesh.", "Tunnelling between branches is in the conductivity, and is left out of the shares of the heat and of the medians.", "An element's sites are numbered in the order in which the structure lists them.", "Wavevectors q are in the reciprocal axes of the conventional cell.", "The remaining notes are on the crystal's structure and ground state.", "The gap in r²SCAN+rVV10 is typically 20 to 30% too narrow, by our tests."], "values": {"conductivity_W_per_m_K": 1.1, "conductivity_by_axis_W_per_m_K": {"a": 1.1, "b": 1.1, "c": 1.1}, "isotopically_pure_conductivity_W_per_m_K": 1.1, "conductivity_in_100_nm_grains_W_per_m_K": 0.85, "conductivity_by_axis_within_one_100_nm_grain_W_per_m_K": {"a": 0.86, "b": 0.83, "c": 0.88}, "frequency_below_which_heat_is_carried_in_100_nm_grains_cm-1": {"50%": 41, "90%": 117}, "percent_of_heat_by_the_lowest_three_branches_in_100_nm_grains": 63, "lattice_thermal_diffusivity_mm2_per_s": 0.76, "isochoric_heat_capacity_MJ_per_m3_K": 1.45, "heat_carriers": {"median_free_path_nm": 22, "median_speed_km_per_s": 2.1, "median_lifetime_ps": 9.7, "percent_of_heat_capacity_that_carries_half_the_heat": 0.61}, "frequency_below_which_heat_is_carried_cm-1": {"50%": 32, "90%": 99}, "percent_of_heat_by_frequency_cm-1": {"0 to 20": 21, "20 to 40": 39, "40 to 60": 16, "60 to 80": 9, "80 to 100": 5, "100 to 120": 3, "120 to 140": 2, "140 to 160": 1, "over 160": 4}, "percent_of_heat_by_branch": {"1": 20, "2": 26, "3": 25, "4": 4, "5": 3, "6": 2, "7 to 42": 20}, "modes_that_carry_the_most_heat": [{"branch": 3, "at": "q = (1/7, 0, 1/9)", "equivalent_wavevectors": 4, "frequency_cm-1": 30, "speed_km_per_s": 4.1, "lifetime_ps": 16, "percent_of_heat": 2.9}, {"branch": 1, "at": "q = (1/7, 0, 0)", "equivalent_wavevectors": 2, "frequency_cm-1": 11, "speed_km_per_s": 2.2, "lifetime_ps": 100, "percent_of_heat": 2.8}, {"branch": 3, "at": "q = (1/7, 1/5, 0)", "equivalent_wavevectors": 4, "frequency_cm-1": 30, "speed_km_per_s": 3.6, "lifetime_ps": 18, "percent_of_heat": 2.8}, {"branch": 3, "at": "q = (1/7, 1/5, 1/9)", "equivalent_wavevectors": 8, "frequency_cm-1": 38, "speed_km_per_s": 3.6, "lifetime_ps": 9.9, "percent_of_heat": 2.8}, {"branch": 3, "at": "q = (0, 0, 1/9)", "equivalent_wavevectors": 2, "frequency_cm-1": 23, "speed_km_per_s": 4.3, "lifetime_ps": 24, "percent_of_heat": 2.7}, {"branch": 2, "at": "q = (0, 1/5, 0)", "equivalent_wavevectors": 2, "frequency_cm-1": 15, "speed_km_per_s": 2.2, "lifetime_ps": 64, "percent_of_heat": 2.6}, {"branch": 2, "at": "q = (1/7, 0, 0)", "equivalent_wavevectors": 2, "frequency_cm-1": 12, "speed_km_per_s": 2.5, "lifetime_ps": 73, "percent_of_heat": 2.5}, {"branch": 3, "at": "q = (0, 1/5, 0)", "equivalent_wavevectors": 2, "frequency_cm-1": 23, "speed_km_per_s": 3.6, "lifetime_ps": 21, "percent_of_heat": 2.2}], "heat_capacity_weighted_anharmonic_linewidth_percent_of_frequency": 2.4, "cubic_forces_at_classical_thermal_displacements_percent_of_harmonic": 18, "four_phonon_percent_of_heat_carrying_phonons_scattering": 10, "tunnelling_percent_of_conductivity": 12}, "structure": {"cell": {"a": 10.034, "b": 10.278, "c": 7.245}, "sites": [["Sr", "4a", 0, 0, 0], ["Sr", "4b", 0.25, 0.1815, 0.4553], ["Ge", "4b", 0.25, 0.2818, 0.9604], ["Se", "8c", 0.0583, 0.2917, 0.1479], ["S", "4b", 0.25, 0.0867, 0.8275], ["S", "4b", 0.25, 0.4295, 0.7341]], "relaxed_in": "r²SCAN+rVV10", "starting_structure": "a calculated one, made by putting other elements into a structure from the Materials Project or the Crystallography Open Database and relaxing it with the learned potential PET-OMat"}, "ground_state": {"method": "r²SCAN+rVV10", "program": "dft", "energy_above_hull_meV_per_atom": 0, "magnetic_order": "none"}, "notes_on_the_results": {"notes": ["The conductivity would be 11% higher without four-phonon scattering, and unchanged in the relaxation-time approximation.", "Our own correction for the longest sound waves, which phono3py's mesh samples poorly, gives 13% of the conductivity.", "The grains' walls are taken to scatter every phonon. The conductivity in grains includes 0.13 W/(m K) of tunnelling, which was calculated again with the walls' scattering added to the modes' widths. The values by axis within one grain include tunnelling.", "Tunnelling isn't calculated again for the mean values without four-phonon scattering and with one isotope of each element, but is held at 0.13 W/(m K).", "By the fitted force constants, the lowest optical mode at Γ is 55 cm⁻¹, with 48% of its kinetic energy on Sr (33% on Sr2 and 16% on Sr1) and 44% on Se; and the lowest mode of the waves that double the cell, at q = (1/2, 0, 0), is 36 cm⁻¹, moving the atoms mostly along b, with 39% of its kinetic energy on Se, 35% on Sr (18% on Sr1 and 17% on Sr2), 14% on Ge and 12% on S. Under 40 cm⁻¹ the fit can be off by tens of cm⁻¹, and can hide a weak instability. A mode can be low because its atoms are heavy, so these shares needn't show which atom is held most loosely.", "A separate calculation of its harmonic spectrum, by frozen waves, found no imaginary mode at its own wavevectors."]}, "run_times": {"this_property": ["Drawing of randomly displaced supercells: 2 s on 4 vCPUs (AMD EPYC).", "r²SCAN+rVV10 single point, 104 runs: from 9 s (42 atoms, 6 k-points) to 38 s (70 atoms, 12 k-points) on 16 vCPUs (AMD EPYC), summing to 30 min.", "r²SCAN DFPT permittivity and Born charges with their ground state (14 atoms, 48 k-points, further k-points of its own for the field's response): 27 s on 16 vCPUs (AMD EPYC).", "phono3py and FourPhonon, phonon Boltzmann transport with three-phonon scattering and randomly sampled four-phonon processes, after a fit of force constants to given forces (14 atoms, 630 three-phonon q-points): 4.0 min on 16 vCPUs (AMD EPYC).", "Together these used 9.2 vCPU-hours."]}}